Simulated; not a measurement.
{"step": "chd* → cyclo[CH2CHCHCHCHCH]* + H*", "abbreviations": {"chd": "1,3-cyclohexadiene, C6H8"}, "face": "RuAl(100)", "about": "Part of a network of reactions for the thermal atomic layer deposition of RuAl on itself. The slab was cut from the crystal at rev-vdW-DF2's lattice (a = 2.993 Å), and is 8.8 Å thick, with its lowest 57% of atoms held and Al outermost. In rev-vdW-DF2 it had the lowest surface energy of 8 endings of 5 low-index faces that aren't polar, each in its smallest cell, at chemical potentials midway between those of the film's equilibria with its two neighbouring solids. In rev-vdW-DF2's tests of this slab with Cl, CO and an adatom, a finer k-mesh than the energies' moved an energy of adsorption by up to 0.02 eV (0.9%), a wider cell (where the site was the same) by 0.02 eV (0.9%), and more held layers by 0.02 eV (1.2%), where the percentages are of those energies' mean size.", "method": "Plane-wave PAW DFT in our DFT code. rev-vdW-DF2 made the structures and vibrations, from starts that learned potentials proposed, and r²SCAN+rVV10, optB88-vdW and RPBE are single points on those structures. optB88-vdW is close kin to rev-vdW-DF2, so their agreement shows little, and RPBE has no dispersion, so it binds large fragments too weakly. A star marks what is adsorbed. Each fragment is alone in its cell on a clean face, where a film that grows is crowded and rough. Energies are electronic, with no zero-point energy unless they say so. The slab is Al48Ru36, with its lowest 48 atoms held, in a cell of 1.07 nm² by 25 Å, with a dipole correction. Its k-mesh is 2×2 shifted for structures and 3×3 for energies, which are extrapolated from a Gaussian smearing of 0.2 eV. Each energy had a search for lower electronic states. rev-vdW-DF2's also tested for a magnet, and the other methods have spin only where it found one. Wavenumbers are with the slab held still, so by the reduced mass the stretch of a bond to one of its atoms is too low, by up to about half where that atom is much the lighter. Reactants and products are each at their lowest found, and apart, from runs that aren't among those timed here. Free molecules and solids were relaxed in rev-vdW-DF2 too, in cells and meshes of their own, and each method has one cutoff for them and the slab. Atoms count as bonded within 1.22 times the sum of their covalent radii plus 0.1 Å, and hollows of different stacking aren't told apart.", "search": "The learned potential PET-MAD began 18 scans and 40 guesses with the bonds half made, and refined the lowest, which it also tried at 24 other places. Another learned potential climbed from 32 copies of the lowest tops. DFT tried 4 of the lowest paths, and a lower one may exist. Moves between sites and conformers are taken to be faster than the step. One calculator jumped between all these structures, which is the likely cause of any warning on its trajectory's energy.", "known_errors": ["Against 15 barriers of small molecules on Ru, Rh, Ir and NiAl, derived from measurements (three are those of functionals that match molecular beams, one of them RPBE), the mean absolute error was 0.41 eV (46% of the mean size) in rev-vdW-DF2, 0.50 (55%) in r²SCAN+rVV10, 0.35 (39%) in optB88-vdW and 0.16 (18%) in RPBE. On average rev-vdW-DF2 put the 7 from the gas 0.56 eV (77%) too low, the 5 splittings on the surface 0.29 eV (31%) too low and the 3 recombinations 0.28 eV (22%) too high. In rev-vdW-DF2, 29 differences between them of over 0.2 eV (0.87 on average) were 58% off, and 86% had the right sign. So rev-vdW-DF2 missed our pass mark (0.2 eV and 25%, with differences under 50% off and 85% right in sign). RPBE met it. Trends between faces are barely tested. No measured case had a halogen, a precursor or a large ligand, or was on Mo or a silicide.", "A random 162 steps were searched again on PET-MAD alone, about three times as hard and from another seed. In rev-vdW-DF2 its top was over 0.1 eV lower (about 14% of a typical barrier) in 24, and that much higher in 11. Only 10 of the lower ones were converged saddles that lead to the products, and those were at most 0.5 eV lower.", "As a test of the program alone, VASP made r²SCAN+rVV10 single points on the same structures for 1099 steps of smaller fragments without spin. Its barriers differed from our DFT code's by a mean 0.004 eV (0.6% of their mean size), and by at most 0.03."], "outcome": "The top is a saddle that was converged on DFT's forces, with a negative curvature along its mode. DFT relaxations from its two sides gave the structures before and after it. Those could stop at 0.05 eV/Å, so either may be a shelf and no true minimum.", "top_above_the_reactants_eV": {"rev-vdW-DF2": 1.09, "r²SCAN+rVV10": 1.2, "optB88-vdW": 1.07, "RPBE": 1.1, "range": "0.13 eV, 12% of their mean size (0.13 eV without RPBE)"}, "top_above_the_free_molecule_eV": {"rev-vdW-DF2": -0.66, "r²SCAN+rVV10": -0.48, "optB88-vdW": -0.75, "RPBE": 0.38, "range": "1.13 eV, 199% of their mean size (0.27 eV without RPBE)", "signs": "differ, but only by RPBE's"}, "reaction_energy_eV": {"rev-vdW-DF2": 0.14, "r²SCAN+rVV10": 0.38, "optB88-vdW": 0.06, "RPBE": 0.17, "range": "0.32 eV, 171% of their mean size (0.32 eV without RPBE)", "signs": "agree"}, "rates": {"about": "By transition-state theory, at kT/h over the highest in free energy of the top and the two sides, with no tunnelling, diffusion or count of equivalent paths. Where two fragments meet, a constant is per site, and is to be multiplied by both coverages. The adsorbate's atoms vibrate harmonically on a rigid slab, with imaginary modes and those under 50 cm⁻¹ raised to that, which understates the entropy of what is loosely bound.", "°C": [200, 300, 400], "forward": {"rev-vdW-DF2_zero_point_change_to_the_top_eV": -0.14, "rev-vdW-DF2_prefactor_over_the_top_at_300_°C_per_s": "1.9e+13", "log10_rate_constant_per_s": {"rev-vdW-DF2": [3.0, 4.9, 6.2], "r²SCAN+rVV10": [1.9, 3.9, 5.4], "optB88-vdW": [3.3, 5.1, 6.4], "RPBE": [2.9, 4.8, 6.1], "range": [1.4, 1.2, 1.0], "range_without_RPBE": [1.4, 1.2, 1.0]}}, "backward": {"rev-vdW-DF2_zero_point_change_to_the_top_eV": 0.02, "rev-vdW-DF2_prefactor_over_the_top_at_300_°C_per_s": "2.2e+13", "log10_rate_constant_per_s": {"rev-vdW-DF2": [2.9, 4.8, 6.1], "r²SCAN+rVV10": [4.3, 6.0, 7.1], "optB88-vdW": [2.4, 4.3, 5.7], "RPBE": [3.1, 4.9, 6.2], "range": [1.9, 1.7, 1.4], "range_without_RPBE": [1.9, 1.7, 1.4]}}, "from_the_gas": {"about": "Of an ideal gas that is trapped at every collision, and then either leaves or takes this step, on 15 sites a nm².", "collisions_per_site_and_s_at_10_Pa": [9000.0, 8200.0, 7600.0], "log10_chance_per_collision": {"rev-vdW-DF2": [0.0, 0.0, -0.1], "r²SCAN+rVV10": [0.0, -0.2, -0.6], "optB88-vdW": [0.0, 0.0, 0.0], "RPBE": [-8.0, -7.4, -6.9], "range": [8.0, 7.4, 6.9], "range_without_RPBE": [0.0, 0.2, 0.6]}}}, "in_rev-vdW-DF2": {"apart": {"chd*": "C to 1 Al (×3)", "cyclo[CH2CHCHCHCHCH]*": "C to 1 Al (×4)", "H*": "H to 1 Al"}, "along_the_path": {"before": {"eV_against_the_top_on_the_structures_mesh": -1.09, "parting_C10–H11_Å": 1.13, "bonded": "C to 1 Al (×3)"}, "top": {"eV_against_the_top_on_the_structures_mesh": 0.0, "parting_C10–H11_Å": 1.85, "bonded": "C to 1 Al (×2); H to 1 Al"}, "after": {"eV_against_the_top_on_the_structures_mesh": -0.16, "parting_C10–H11_Å": 2.57, "bonded": "C to 1 Al (×2); H to 1 Al"}}, "at_the_top": {"bonds_to_the_slab_Å": {"C1–Al(s)": [2.39], "C5–Al(s)": [2.13], "H11–Al(s)": [1.63]}, "own_bonds_Å": {"C1–C3": 1.38, "C3–C5": 1.46, "C5–C7": 1.54, "C7–C10": 1.51, "C1–C13": 1.47, "C10–C13": 1.38}, "bader_charge_e": -1.59, "bader_charges_e": {"C1": -0.27, "C3": -0.12, "C5": -0.49, "C7": 0.07, "C10": -0.01, "C13": -0.16}, "work_function_eV": {"clean": 3.36, "with_it": 3.48}, "largest_move_of_a_slab_atom_Å": 0.28, "wavenumbers_cm-1": "390i 85 101 110 190 222 273 342 447 514 553 570 647 723 740 788 834 855 902 931 935 977 997 1053 1118 1127 1172 1245 1295 1348 1378 1418 1449 1506 1698 2830 2939 2964 3027 3040 3056 3080", "structure_Å": "C1 0.00 0.00 2.43; H2 0.82 0.71 2.58; C3 0.27 -1.36 2.40; H4 1.31 -1.69 2.40; C5 -0.81 -2.34 2.36; H6 -0.45 -3.34 2.67; C7 -2.00 -1.88 3.23; H8 -1.74 -2.00 4.31; H9 -2.88 -2.52 3.06; C10 -2.35 -0.43 3.02; H11 -3.64 -0.87 1.77; H12 -3.25 -0.05 3.50; C13 -1.37 0.47 2.63; H14 -1.54 1.54 2.77; Al(s) 0.49 -0.23 0.10; Al(s) -1.13 -2.66 0.28; Al(s) -3.64 -1.04 0.15"}}, "notes": ["No barrier was sought between the gas and its adsorbed state."], "doubts": ["Some of these results are doubtful; see the notes after them."], "notes_on_the_results": {"doubts": ["The top had the program's warning on its electronic state: density in vacuum."]}, "run_times": ["a search for a fragment's poses with the learned potential PET-MAD (98 atoms): 694 s on 16 vCPUs (AMD EPYC).", "a search for a step's saddles with the learned potential PET-MAD (98 atoms): 876 s on 16 vCPUs (AMD EPYC).", "rev-vdW-DF2 search for a saddle and its ends in our DFT code, with the learned potential PET-MAD choosing the steps, 2 runs (98 atoms): 460 to 806 s each on 16 vCPUs (AMD EPYC).", "rev-vdW-DF2 relaxation of a slab in our DFT code (84 atoms): 28 s on 16 vCPUs (AMD EPYC).", "rev-vdW-DF2 single point on a slab in our DFT code, with a search for lower electronic states, 3 runs (84 to 98 atoms): 19 to 339 s each on 16 vCPUs (AMD EPYC).", "r²SCAN+rVV10 single point on a slab in our DFT code, with a search for lower electronic states, 2 runs (84 to 98 atoms): 89 to 193 s each on 16 vCPUs (AMD EPYC).", "optB88-vdW single point on a slab in our DFT code, with a search for lower electronic states, 2 runs (84 to 98 atoms): 42 to 97 s each on 16 vCPUs (AMD EPYC).", "RPBE single point on a slab in our DFT code, with a search for lower electronic states, 2 runs (84 to 98 atoms): 21 to 41 s each on 16 vCPUs (AMD EPYC).", "searches for saddles and their ends with a learned potential, and not DFT (98 atoms): 8 s on one shared H100.", "rev-vdW-DF2 force constants of an adsorbate by finite differences in our DFT code, 3 runs (98 atoms): 343 to 548 s each on 16 vCPUs (AMD EPYC)."]}